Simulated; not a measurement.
{"formula": "Ti2TaIr", "space_group": "Ama2", "property": "magnetic moments under pressure", "method": {"name": "r²SCAN, from cells of slightly less and more volume with the shape and atoms relaxed, at 0 K", "program": "dft", "known_error": "In our tests of r²SCAN on three strongly magnetic metals, the net moment's fall with pressure was within 12% of the measured one in two of them, but three times too small in YFe₂, and in 29 crystals whose d ln m/d ln V was 1 or more, another meta-GGA found no magnetic order in half, and typically differed by a factor of two in the rest."}, "notes": ["The values leave out spin–orbit coupling."], "caution": "The crystal's structure or ground state is in some doubt; see the notes after the results.", "values": {"log_moment_slope_with_log_volume": 1.62, "hydrostatic_bulk_modulus_GPa": 205}, "structure": {"cell": {"a": 5.055, "b": 7.131, "c": 7.111}, "sites": [["Ti", "4a", 0, 0, 0], ["Ti", "4b", 0.25, 0.1235, 0.371], ["Ta", "4b", 0.25, 0.3732, 0.1204], ["Ir", "4b", 0.25, 0.2467, 0.7474]], "relaxed_in": "r²SCAN", "starting_structure": "a calculated one from the Open Quantum Materials Database"}, "ground_state": {"method": "r²SCAN", "program": "dft", "energy_above_hull_meV_per_atom": 0, "magnetic_order": "antiferromagnetic", "kind_of_order_is_decided_in_this_method": false}, "notes_on_the_results": {"notes": ["With 2% less and more volume (steps of 0.02 in ln V), and the shape and atoms relaxed, in the same magnetic order, the pressure changes by +4.28 and −3.94 GPa, which is a bulk modulus of 205 GPa. Each 1% of volume changes a by 0.34%, b by 0.33% and c by 0.33%.", "The integral of the spin density's size, which is 0.12 μB per atom, changes by −3.20% when squeezed and by +3.29% when stretched, so d ln m/d ln V is 1.62.", "The remaining notes are on the crystal's structure and ground state.", "The magnetic order is undecided, since the lowest states are too close to rank with confidence. DFT often gives a metal weak moments that the real one lacks, so this one's may not be real."]}, "run_times": {"this_property": ["r²SCAN relaxation in a fixed cell, 6 runs (32 atoms, 180 k-points, spin-polarised): from 2.9 min (3 steps) to 3.8 min (4 steps) on 16 vCPUs, summing to 19 min."]}}